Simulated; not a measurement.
{"material": "amorphous Ge₂₆As₁₉Sb₁₄Se₄₁", "family": "selector and phase-change alloys", "design": {"base": "Se", "second": "Ge", "second_percent": 26, "third": "As", "third_percent": 19, "fourth": "Sb", "fourth_percent": 14}, "nominal_atomic_percent": {"As": 19.0, "Ge": 26.0, "Sb": 14.0, "Se": 41.0}, "method": "One cell of this glass, which learned potentials quenched from the melt and DFT then relaxed. One cell's values scatter about the glass's. The melts were cooled under a load, which was chosen to bring six trial glasses near their measured densities. So fast a quench leaves more disorder than a real glass has, and the composition may really crystallise or unmix. VASP then calculated the cells in r²SCAN+rVV10 at one k-point, without spin. A cell counts as relaxed if no force is over 0.15 eV/Å. A learned potential proposes how the ions follow a strain or a field, and directions in which it slides are pinned. That can leave one cell's modulus a fifth too high. The moduli are Voigt's averages, an upper bound. Neighbours are counted within 0.4 Å of the sum of their covalent radii but not across four-membered rings, and their means are over the atoms. The mean bond length averages each kind of bond's median. The formation energy is from the elements' crystals and molecules, whose runs had their own cutoff and k-meshes, with no correction. The electrons' responses are plain r²SCAN's. The spectrum is of independent electrons on a finer mesh, with the empty bands raised by HSE06's shift. Tauc's line is fitted where α is 100,000 to 400,000 per cm. The index is at 1550 nm, from that spectrum alone. The index leaves out the defects' absorption, below the Tauc gap or under 0.25 eV in r²SCAN. A nearly gapless cell's index can be a fifth from the others'.", "check_against_measurements": {"summary": "Against measurements on chalcogenide films and glasses, this method's mean error, and its root-mean-square error in a change, were: density 3% low and 4% (32 cases, and 1 with no value); Young's modulus 14% low and 20% (32 cases); index 7% high and 11% (18 cases); dielectric constant κ 4% high and 24% (8 cases, and 2 with no value); Tauc gap 22% low and 29% (27 cases). Over amorphous materials of all sorts, they were 1% high and 2% for 50 bond lengths, and 1% high and 13% for 53 coordination numbers. Between like materials the Tauc gap did no better than predicting no change. There were too few cases to judge dielectric constant κ. No formation energy or thermal conductivity was compared.", "properties": {"density": {"bar": "met", "least_change_taken_as_resolved": "10%"}, "Young's modulus": {"bar": "missed, with an error in a change of 20%, against a bar of 13% and 44% for predicting no change", "least_change_taken_as_resolved": "22%"}, "refractive index": {"bar": "missed, with an error in a change of 11%, against a bar of 3.5% and 22% for predicting no change", "least_change_taken_as_resolved": "13%"}, "mean bond length": {"bar": "missed, with an error in a change of 2.7% among films, against a bar of 2% and 22% for predicting no change", "least_change_taken_as_resolved": "4%"}, "mean coordination number": {"bar": "missed, with an error in a change of 13% (15% among films), against a bar of 10% and 69% for predicting no change", "least_change_taken_as_resolved": "17%"}}, "failed": {"Tauc gap, between like materials": "an error in a change of 29%, against a bar of 9% and 24% for predicting no change"}}, "atoms_in_the_cell": {"As": 18, "Ge": 25, "Sb": 14, "Se": 40}, "density_g_per_cm3": 4.852, "youngs_modulus_gpa": 24.934, "mean_coordination": 2.866, "mean_bond_length_angstrom": 2.506, "formation_energy_ev_per_atom": -0.084, "static_dielectric_constant": 16.535, "refractive_index": 3.625, "tauc_gap_ev": 1.022, "bulk_modulus_gpa": 18.224, "shear_modulus_gpa": 9.801, "electronic_dielectric_constant": 10.705, "hse06_gap_between_levels_at_gamma_ev": 1.144, "failures": [], "structure_from_the_learned_potential": {"cubic_cell_side_angstrom": 13.989, "positions_angstrom": {"As": [[2.413, 11.747, 10.801], [12.349, 9.797, 13.912], [1.045, 2.505, 6.975], [12.988, 8.348, 12.001], [1.031, 13.16, 7.164], [0.636, 5.43, 4.299], [3.411, 3.952, 3.198], [2.118, 9.564, 11.878], [13.826, 5.937, 8.323], [5.37, 9.171, 0.706], [4.982, 7.078, 11.328], [7.374, 7.146, 11.904], [3.43, 1.92, 6.798], [4.473, 2.467, 1.509], [7.615, 8.595, 13.881], [12.387, 6.33, 4.902], [8.272, 10.481, 8.559], [10.829, 6.991, 12.161]], "Ge": [[4.894, 0.578, 3.307], [8.372, 9.172, 6.53], [0.684, 11.575, 9.044], [6.101, 7.105, 4.642], [4.474, 9.198, 12.431], [13.368, 4.547, 0.033], [0.503, 11.513, 3.527], [9.191, 0.153, 11.14], [13.351, 8.28, 3.837], [10.247, 8.959, 8.913], [1.245, 4.915, 6.627], [6.235, 9.035, 9.449], [7.135, 13.622, 6.402], [12.9, 7.968, 1.442], [7.774, 2.639, 8.512], [0.299, 11.311, 0.362], [0.886, 2.63, 9.43], [11.161, 12.399, 13.487], [5.445, 4.624, 4.469], [6.803, 5.836, 1.64], [12.333, 9.703, 10.049], [4.842, 3.982, 6.832], [5.873, 10.98, 4.365], [10.428, 1.742, 5.898], [11.271, 2.611, 9.073]], "Sb": [[2.563, 1.509, 4.291], [5.38, 3.418, 12.977], [0.857, 13.144, 12.446], [3.414, 13.723, 8.488], [11.468, 4.859, 7.53], [3.526, 5.618, 13.024], [7.84, 4.897, 13.387], [2.562, 8.065, 9.662], [10.85, 5.046, 3.095], [8.715, 0.707, 0.716], [4.3, 6.828, 1.527], [9.543, 12.448, 6.05], [1.902, 1.595, 1.09], [7.5, 11.215, 13.226]], "Se": [[13.483, 13.002, 1.956], [8.299, 10.492, 4.416], [9.601, 11.417, 11.706], [6.057, 4.215, 8.891], [12.509, 12.076, 10.029], [0.973, 4.881, 10.161], [1.548, 7.663, 4.506], [4.037, 9.654, 8.302], [12.933, 1.657, 10.474], [10.732, 1.005, 13.061], [10.174, 6.701, 9.756], [5.457, 11.957, 6.503], [3.041, 13.722, 13.754], [12.539, 3.402, 1.922], [6.895, 0.427, 8.661], [7.059, 7.212, 6.82], [1.776, 10.23, 1.954], [5.739, 10.874, 11.194], [2.111, 12.068, 5.27], [12.677, 10.41, 4.597], [0.605, 6.51, 0.593], [10.749, 6.987, 1.341], [1.012, 3.058, 13.084], [9.23, 3.001, 10.369], [7.89, 7.435, 3.117], [0.224, 9.272, 8.463], [10.216, 0.186, 4.157], [5.28, 12.335, 2.467], [6.657, 1.315, 4.747], [4.577, 9.002, 4.388], [7.179, 3.883, 3.013], [11.776, 4.775, 12.22], [12.204, 3.202, 5.465], [7.179, 0.38, 12.64], [8.646, 3.303, 6.405], [10.663, 8.587, 6.571], [9.468, 12.26, 1.338], [3.405, 5.855, 7.069], [10.884, 0.506, 7.846], [2.648, 1.362, 10.398]]}}, "structure_relaxed_by_dft": {"cubic_cell_side_angstrom": 14.006, "positions_angstrom": {"As": [[2.269, 11.798, 10.803], [12.205, 9.747, 13.972], [1.138, 2.481, 7.077], [12.977, 8.394, 12.026], [1.056, 13.186, 7.118], [0.706, 5.309, 4.255], [3.664, 3.596, 3.378], [1.968, 9.594, 11.802], [13.872, 5.922, 8.247], [5.173, 9.199, 0.627], [5.056, 7.363, 11.096], [7.429, 7.694, 11.731], [3.521, 1.953, 6.89], [4.196, 2.287, 1.366], [7.487, 8.9, 13.911], [12.485, 6.229, 4.939], [8.21, 10.578, 8.501], [10.866, 6.966, 12.243]], "Ge": [[4.843, 0.484, 3.012], [8.226, 9.139, 6.532], [0.578, 11.632, 9.019], [5.795, 6.914, 4.502], [4.369, 9.366, 12.333], [13.39, 4.553, 0.098], [0.384, 11.433, 3.591], [9.234, 0.298, 11.222], [13.398, 8.205, 3.884], [10.138, 8.962, 8.961], [1.353, 4.86, 6.604], [6.041, 9.403, 9.409], [6.909, 0.186, 6.538], [12.901, 7.935, 1.498], [7.84, 2.503, 9.073], [0.118, 11.26, 0.411], [1.041, 2.683, 9.509], [11.137, 12.309, 13.39], [6.047, 3.677, 4.246], [6.878, 6.042, 1.382], [12.236, 9.723, 10.071], [5.199, 3.957, 7.018], [5.764, 11.056, 4.343], [10.383, 1.613, 6.085], [11.439, 2.519, 9.131]], "Sb": [[2.747, 1.327, 4.402], [5.86, 3.666, 12.343], [0.664, 13.064, 12.494], [3.483, 13.736, 8.404], [11.522, 4.738, 7.518], [3.747, 5.63, 12.633], [8.037, 5.461, 13.051], [2.549, 8.182, 9.537], [10.801, 5.001, 3.199], [9.355, 0.849, 0.97], [4.306, 6.738, 1.241], [9.173, 12.51, 6.235], [1.629, 1.49, 1.161], [7.404, 11.579, 13.401]], "Se": [[13.305, 12.905, 2.048], [8.213, 10.591, 4.51], [9.363, 11.56, 11.688], [6.127, 4.126, 9.574], [12.426, 12.1, 10.043], [1.015, 4.992, 10.131], [1.622, 7.554, 4.451], [3.828, 9.928, 8.188], [13.144, 1.656, 10.536], [11.301, 0.84, 13.285], [10.152, 6.715, 9.872], [5.34, 12.287, 6.336], [2.814, 13.668, 13.798], [12.441, 3.375, 1.936], [7.142, 0.313, 9.512], [6.823, 7.284, 6.728], [1.655, 10.19, 1.972], [5.611, 11.159, 11.245], [2.055, 11.902, 5.293], [12.632, 10.276, 4.714], [0.623, 6.476, 0.697], [10.749, 6.906, 1.422], [1.157, 3.213, 13.215], [9.586, 3.067, 10.613], [7.84, 7.3, 3.184], [0.082, 9.346, 8.424], [10.224, 0.103, 4.312], [5.288, 12.242, 2.299], [6.833, 1.23, 4.061], [4.509, 9.105, 4.254], [7.127, 3.755, 2.012], [11.931, 4.791, 12.219], [12.155, 3.065, 5.517], [7.584, 0.793, 13.067], [8.53, 3.047, 6.772], [10.512, 8.45, 6.639], [9.534, 12.198, 1.323], [3.555, 5.737, 6.973], [10.97, 0.387, 8.009], [2.748, 1.302, 10.432]]}}, "run_times": ["melt and quench on a learned NEP in LAMMPS, and an anneal on PET-MAD-S 1.6, 6 runs (97 to 103 atoms): 877 to 1,126 s each on 4 vCPUs (AMD EPYC).", "r²SCAN+rVV10 relaxation in VASP, 6 runs (97 to 103 atoms): 584 to 1,875 s each on 16 vCPUs (AMD EPYC, Intel Xeon).", "r²SCAN response to a field in VASP, with no result, 2 runs: 65 to 95 s each on 16 vCPUs (AMD EPYC).", "r²SCAN+rVV10 elastic constants in VASP, 6 runs (97 to 103 atoms): 661 to 1,443 s each on 16 vCPUs (AMD EPYC, Intel Xeon).", "HSE06 levels in VASP, 4 runs (97 to 103 atoms): 138 to 268 s each on 16 vCPUs (AMD EPYC).", "r²SCAN optical spectrum in VASP, 4 runs (97 to 103 atoms): 312 to 707 s each on 16 vCPUs (AMD EPYC, Intel Xeon).", "r²SCAN response to a field in VASP, 2 runs (97 to 103 atoms): 2,039 to 2,365 s each on 16 vCPUs (AMD EPYC, Intel Xeon).", "r²SCAN+rVV10 force constants in VASP, 2 runs (97 to 103 atoms): 602 to 1,019 s each on 16 vCPUs (AMD EPYC)."]}